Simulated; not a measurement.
{"formula": "SnGe4Te4Se", "space_group": "R3m", "property": "effective masses", "method": {"name": "r²SCAN+rVV10 without spin–orbit coupling or phonons, as the bare bands' conductivity masses, averaged over each edge's carriers at 300 K", "program": "The DFT code and BoltzTraP2 26.3.1", "known_error": "In our tests against HSE06 with spin–orbit coupling, r²SCAN's mean masses were 8% off for the electrons of 12 semiconductors and 13% off for the holes of nine, which were mostly too light."}, "notes": ["A carrier's mass is the harmonic mean over directions.", "The distance to the next band is the least at one k-point, among the states within 0.1 eV of the edge.", "Spin–orbit coupling on its heavy atoms can change the masses markedly.", "Coordinates of k are in the reciprocal axes of the conventional cell.", "The remaining notes are on the crystal's structure and ground state.", "Without spin–orbit coupling, a narrow gap in r²SCAN+rVV10 of a compound of Sb, Te, Hg or Tl can be too wide as well as too narrow."], "values": {"electron_mass_mₑ": 0.19, "electron_masses_by_direction_mₑ": {"in the ab plane": 0.31, "along c": 0.11}, "electron_density_of_states_mass_mₑ": 0.8, "effective_density_of_conduction_states_at_300_K_per_cm3": 1.8e+19, "conduction_bottom_at": "zone-boundary point k = (0.5, 0, 0.5)", "distance_to_the_next_conduction_band_eV": 0.16, "hole_mass_mₑ": 0.17, "hole_masses_by_direction_mₑ": {"in the ab plane": 0.15, "along c": 0.23}, "hole_density_of_states_mass_mₑ": 0.93, "effective_density_of_valence_states_at_300_K_per_cm3": 2.3e+19, "valence_top_at": "near k = (0, 0.15, 1)", "distance_to_the_next_valence_band_eV": 0.28}, "structure": {"cell": {"a": 4.179, "c": 54.037}, "sites": [["Sn", "3a", 0, 0, 0], ["Ge", "3a", 0, 0, 0.1965], ["Ge", "3a", 0, 0, 0.3971], ["Ge", "3a", 0, 0, 0.5959], ["Ge", "3a", 0, 0, 0.7969], ["Te", "3a", 0, 0, 0.0909], ["Te", "3a", 0, 0, 0.2897], ["Te", "3a", 0, 0, 0.4907], ["Te", "3a", 0, 0, 0.8902], ["Se", "3a", 0, 0, 0.6934]], "relaxed_in": "r²SCAN+rVV10", "starting_structure": "a calculated one from the Materials Project"}, "ground_state": {"method": "r²SCAN+rVV10", "program": "dft", "energy_above_hull_meV_per_atom": 33, "magnetic_order": "none"}, "run_times": {"this_property": ["r²SCAN+rVV10 single point with band energies, 2 runs (10 atoms, 100 k-points): 12 s (bands at 2 k-points) and 20 s (bands at 28 k-points) on 4 vCPUs (AMD EPYC).", "r²SCAN+rVV10 single point with band energies, 5 runs (10 atoms, 100 k-points): from 25 s (bands at 160 k-points) to 45 s (bands at 320 k-points) on 16 vCPUs (AMD EPYC), summing to 2.8 min.", "BoltzTraP2, band interpolation and Boltzmann transport (10 atoms, 6 bands, 670 irreducible k-points): 21 s on 4 vCPUs (AMD EPYC).", "Together these used 48 vCPU-minutes."]}}